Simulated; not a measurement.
{"formula": "Rb2TcI4Br2", "space_group": "C2/m", "property": "magnetic ground state among collinear orders", "method": {"name": "r²SCAN+rVV10", "program": "dft", "known_error": "On insulators without a U in our tests, it told rightly whether a magnet has a net moment or is an antiferromagnet in 124 of 135, missed measured ordered moments by 0.4 μB on average, and gave an order to 9 of 22 that really have none. Its competing phases and elements may have used any of our builds. Put on one zero, their energies agreed within 0.13 meV per atom in nine of ten, but about one magnetic run in fifty ended in another state."}, "notes": ["The moments are spins alone, and a site's is that within a sphere whose radius is about 0.4 of its atom's shortest bond. That holds only a third to three quarters of a 4d or 5d ion's spin.", "The values with spin–orbit coupling rest on a further run, with no atom moved and the spins started along c. All the others leave it out.", "Without a U, the gap in r²SCAN+rVV10 of a compound with moments on an open d shell can be several times too narrow."], "caution": "Some of these results are doubtful; see the notes after them.", "structure": {"cell": {"a": 10.383, "b": 11.42, "c": 7.629, "beta": 133.05}, "sites": [["Rb", "4h", 0, 0.2273, 0.5], ["Tc", "2a", 0, 0, 0], ["I", "4g", 0, 0.2408, 0], ["I", "4i", 0.2822, 0, 0.4872], ["Br", "4i", 0.2077, 0, 0.9355]], "relaxed_in": "r²SCAN+rVV10", "starting_structure": "a calculated one from the Alexandria database"}, "values": {"magnetic_order": "antiferromagnetic", "kind_of_order_is_decided_in_this_method": true, "net_moment_μB_per_formula_unit": 0.0, "site_moments_μB": {"Tc": [2.21, -2.21], "Br": [0.04, -0.04]}, "with_spin_orbit": {"sizes_of_spin_moments_μB": {"Tc": 2.21}}, "without_it_on_the_same_k_points": {"sizes_of_spin_moments_μB": {"Tc": 2.22}}, "list_of_orders": [{"order": "the ground state's order (spins opposed in half of the Tc–Tc pairs at 7.65 Å and half at 7.70 Å)", "energy_meV_per_magnetic_atom": -11.3}, {"order": "spins opposed in all of the Tc–Tc pairs at 7.65 Å and all at 7.70 Å", "energy_meV_per_magnetic_atom": -9.9}, {"order": "spins opposed in none of the Tc–Tc pairs at 7.65 Å and all at 7.70 Å", "energy_meV_per_magnetic_atom": -8.1}, {"order": "spins opposed in all of the Tc–Tc pairs at 7.65 Å and none at 7.70 Å", "energy_meV_per_magnetic_atom": -6.9}, {"order": "parallel spins", "energy_meV_per_magnetic_atom": 0}]}, "ground_state": {"method": "r²SCAN+rVV10", "program": "dft", "energy_above_hull_meV_per_atom": 2}, "notes_on_the_results": {"notes": ["By their coarse meshes of k-points, the list's energies can be several meV off.", "Spins are parallel out to 7.63 Å, and opposed in all of the Tc–Tc pairs at 7.72 Å and in all at 7.98 Å. The spins form alternating (010) layers, 5.7 Å apart. With its spins parallel, the net moment is 3.00 μB per formula unit, which counts the spin outside the spheres too.", "This is the lowest state found from six collinear starts. The list's distances and energies, per Tc, are from rougher runs with fewer k-points, on the structure to which parallel spins first relaxed. With the two compared states relaxed and with the full k-points, this state lies 10.8 meV per Tc below parallel spins. The list leaves out the state without moments, which lies at +1399.", "Parallel spins gain 12.4 meV per Tc by a distortion that changes the crystal's symmetry, to which an opposed order led, and the comparison allows for that."]}}